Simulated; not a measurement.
{"formula": "Cu2CoO4", "space_group": "Fd-3m", "property": "band gap", "method": {"name": "HSE06, without phonons or spin–orbit coupling", "program": "dft", "known_error": "In our tests on 44 magnetic insulators of 3d metals, HSE06 missed the measured gap, mostly an edge of absorption, by 0.7 eV on average, and was usually too wide."}, "notes": ["The least direct gap is taken within one spin.", "HSE06's band edges were sought on its k-mesh, at points where the ground state's bands lie at or near their edges, and where its own levels pointed to a narrower gap. So a place that symmetry doesn't fix is usually taken from those bands, and is only rough.", "HSE06 can hold up moments and open a false gap in a compound that is really a metal, as many with one d electron or a mixed valence are.", "Coordinates of k are in the reciprocal axes of the conventional cell.", "The remaining notes are on the crystal's structure and ground state.", "r²SCAN binds monovalent Cu in oxides too weakly against divalent Cu and the metal, by about 0.1 eV for each Cu atom in our test against measurement. So it makes Cu₂O unstable against CuO and Cu, though the real one is stable.", "r²SCAN+U can choose the wrong magnetic order, or give one to a crystal that really has none."], "caution": "The crystal's structure or ground state is in some doubt; see the notes after the results.", "values": {"band_gap_eV": 1.11, "gap_type": "between opposite spins", "valence_top_at": "Γ", "conduction_bottom_at": "near k = (0.88, 0, 0)", "least_direct_gap_eV": 1.8, "least_direct_gap_at": "near k = (0.73, 0, 0)", "sizes_of_the_largest_moments_within_atomic_spheres_μB": {"Co": 2.35, "Cu": 1.06, "O": 0.38}}, "structure": {"origin_choice": 2, "cell": {"a": 8.254}, "sites": [["Cu", "16c", 0, 0, 0], ["Co", "8b", 0.375, 0.375, 0.375], ["O", "32e", 0.24, 0.24, 0.24]], "relaxed_in": "r²SCAN+U (U = 2.3 eV on Co)", "starting_structure": "a calculated one from the Open Quantum Materials Database"}, "ground_state": {"method": "r²SCAN+U", "program": "dft", "energy_above_hull_meV_per_atom": 19, "band_gap_eV": 0.0, "magnetic_order": "ferrimagnetic"}, "notes_on_the_results": {"notes": ["The valence top is in the majority spin, and the conduction bottom in the other.", "The structure was relaxed as a metal's, since r²SCAN+U leaves it no gap.", "The remaining notes are on the crystal's structure and ground state.", "One compound that might be among its lowest competing phases, Cu₅Co₁₉O₃₂ (structure by analogy, space group R3m, with 56 atoms in its primitive cell), went uncalculated, so the energy above the hull may be too low.", "The Co ions lie on a symmetry axis and, by a rough count from the net moment, may have their d level partly filled, and no run started from a Jahn–Teller distortion that alternates from ion to ion. So r²SCAN+U could have missed a gap that needs such a distortion, or an order of the orbitals or charges.", "The crystal comes out as a metal with its U, which suits insulators: a U favours moments, and an order of charges or orbitals that would open a gap can be missed."]}, "run_times": {"this_property": ["HSE06 single point with band energies, 2 runs (14 atoms, 5×5×5 k-mesh, bands at 5 k-points, spin-polarised): 39 to 46 s each on 16 vCPUs (AMD EPYC)."]}}